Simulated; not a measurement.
{"formula": "Zr4CrZn3", "space_group": "P4/mmm", "property": "magnetocrystalline anisotropy and orbital moments", "method": {"name": "r²SCAN with spin–orbit coupling, in the projected form, by second variation, summed by tetrahedra", "program": "dft", "known_error": "On 20 ferromagnetic metals in our tests, given their measured structures and orders, it had the measured easy direction for 16 and the anisotropy constant within a factor of two for 10, but another order can reverse its sign. r²SCAN has no unique form for spins that can tilt. On 60 random magnets with small cells, in the DFT code but with smearing, older PAW data and coarser k-meshes, the spin–orbit part in its multicollinear form, which we trust less, differed from the projected form's by a median of 21%, and had the other sign for 6. In the projected form, second variation came within 10% of self-consistent runs for 56 of the 58 of those that had both."}, "notes": ["The anisotropy is for 0 K, and includes the dipolar energy. We haven't tested the orbital moments against measurements.", "An element's sites are numbered as they come in the structure.", "The remaining notes are on the crystal's structure and ground state.", "r²SCAN puts the magnetic metals Cr, Fe and Co too low in energy beside many of their compounds, so one that has been made can seem unstable, most of all where that element is among its competing phases.", "r²SCAN can give a metal moments that are too large, or that the real one lacks, and can choose the wrong order."], "caution": "The crystal's structure or ground state is in some doubt; see the notes after the results.", "values": {"anisotropy_constant_MJ_per_m3": 0.2, "anisotropy_energy_meV_per_magnetic_atom": 0.18, "easy_axis": "c", "direction_is_clear_of_the_k_point_error": true, "spin_magnetisation_T": 0.12, "orbital_moments_μB": {"spins along c": {"Zr1": -0.014, "Zr2": -0.002, "Cr": -0.037}, "spins along a": {"Zr1": -0.011, "Zr2": 0.0, "Cr": -0.027}}}, "structure": {"cell": {"a": 3.297, "c": 13.49}, "sites": [["Zr", "2g", 0, 0, 0.1236], ["Zr", "2g", 0, 0, 0.3748], ["Cr", "1c", 0.5, 0.5, 0], ["Zn", "1d", 0.5, 0.5, 0.5], ["Zn", "2h", 0.5, 0.5, 0.2506]], "relaxed_in": "r²SCAN", "starting_structure": "a calculated one from the Alexandria database"}, "ground_state": {"method": "r²SCAN", "program": "dft", "energy_above_hull_meV_per_atom": 55, "magnetic_order": "ferromagnetic", "kind_of_order_is_decided_in_this_method": false}, "notes_on_the_results": {"notes": ["Spin–orbit coupling is added to the collinear state by second variation. In r²SCAN the spin moments within atomic spheres are Zr1 −0.30, Cr 2.39 μB. The magnetic atoms are taken to be those of Cr.", "The easy axis is c. Spins at right angles to it, along a, cost 0.180 meV per magnetic atom more, so K = 0.196 MJ/m³, to within about 0.022 from the k-points and how they are summed.", "In meV per magnetic atom, the energy along a less that along c is made of +0.176 from spin–orbit coupling in second variation with smearing, +0.040 from removing the smearing and −0.036 from the dipolar fields between the atoms (without a sample's shape). Half the change in each element's spin–orbit energy is Zr +0.143, Cr +0.033, Zn −0.003. That splits what two elements cause together equally between them, and would add up to the first part if second order were exact.", "Orbital moments are means over a site's atoms, projected on orthogonalised (Löwdin) atomic orbitals, in second variation, and positive where parallel to the atom's spin.", "The anisotropy field 2|K|/M would be 3.96 T and the hardness 3.99, but no field, magnetic hardness or energy product is given as a value where μ₀M is under 0.2 T.", "The dipolar part is summed over the spin density of the run without spin–orbit coupling. It leaves out each atom's field on itself, taking an atom to be all the points that lie nearest to it. With touching spheres as the atoms, it would be −0.035 meV per magnetic atom, in place of −0.036.", "In its projected form, r²SCAN sees the spin density only along the direction that is being tested, so a tilt of the spins away from that direction has no exchange field.", "The finest k-mesh has 2,904 points. The directions' energies are summed on it by tetrahedra, which have no smearing but converge more slowly with the k-mesh. The density, the spin and orbital moments and the elements' shares have a Gaussian smearing of 0.1 eV. The PAW data and the cutoff, of 528 eV, are the defaults of the DFT code.", "The remaining notes are on the crystal's structure and ground state.", "The magnetic order is undecided, since the lowest states are too close to rank with confidence."]}, "run_times": {"this_property": ["r²SCAN single point (8 atoms, 363 k-points, spin-polarised): 19 s on 4 vCPUs (Intel Xeon).", "NumPy and SciPy, dipolar sum over the spin density: 4 s on 4 vCPUs (Intel Xeon).", "r²SCAN single point with force-theorem magnetic anisotropy, continued from the converged state (8 atoms, 363 k-points, 2,904-point k-mesh for the non-self-consistent bands, spin-polarised): 3.0 min on 4 vCPUs (Intel Xeon).", "Together these used 14 vCPU-minutes."]}}